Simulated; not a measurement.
{"formula": "Y3BiRu4O14", "space_group": "R-3m", "property": "band gap and magnetic moments under pressure", "method": {"name": "r²SCAN, from cells of slightly less and more volume with the shape and atoms relaxed, at 0 K", "program": "dft", "known_error": "In our tests of r²SCAN on nine mostly stiff crystals without moments, the gap's dE/d ln V was on average 1.0 eV from the measured one and its dE/dP 7 meV per GPa, though a soft crystal's error per GPa can be many times that, and those tests say nothing of a magnet's slopes."}, "notes": ["The slopes leave out spin–orbit coupling, which can change them.", "The remaining notes are on the crystal's structure and ground state.", "The magnetic orders were compared without spin–orbit coupling, which is strong on Ru, and can change which is lowest.", "r²SCAN can choose the wrong magnetic order, or give one to a crystal that really has none."], "caution": "Some of these results are doubtful; see the notes after them.", "structure": {"cell": {"a": 7.222, "c": 17.611}, "sites": [["Y", "9d", 0.5, 0, 0.5], ["Bi", "3a", 0, 0, 0], ["Ru", "3b", 0, 0, 0.5], ["Ru", "9e", 0.5, 0, 0], ["O", "6c", 0, 0, 0.129], ["O", "18h", 0.1377, 0.8623, 0.6956], ["O", "18h", 0.1402, 0.8598, 0.4453]], "relaxed_in": "r²SCAN", "starting_structure": "a calculated one from the Materials Project"}, "values": {"gap_slope_with_pressure_meV_per_GPa": -1.7, "gap_slope_with_log_volume_eV": 0.34, "least_direct_gap_slope_with_log_volume_eV": -0.1, "log_moment_slope_with_log_volume": 0.53, "hydrostatic_bulk_modulus_GPa": 201}, "ground_state": {"method": "r²SCAN", "program": "dft", "energy_above_hull_meV_per_atom": 4, "band_gap_eV": 0.18, "band_gap_with_spin_orbit_eV": 0.17, "magnetic_order": "antiferromagnetic"}, "notes_on_the_results": {"notes": ["With 1% less and more volume (steps of 0.01 in ln V), and the shape and atoms relaxed, in the same magnetic order, the pressure changes by +2.06 and −1.96 GPa, which is a bulk modulus of 201 GPa. Each 1% of volume changes a by 0.33% and c by 0.33%.", "The r²SCAN gap changes by −3 meV when squeezed and by +3 meV when stretched, so dE/d ln V is 0.34 eV and dE/dP is −1.7 meV per GPa.", "The least direct gap changes by +1 meV when squeezed and by −1 meV when stretched, so its dE/d ln V is −0.10 eV and its dE/dP is 0.5 meV per GPa.", "The integral of the spin density's size, which is 0.31 μB per atom, changes by −0.55% when squeezed and by +0.51% when stretched, so d ln m/d ln V is 0.53.", "A slope of under 1 eV in the volume is within the method's error, so even its sign is unsure.", "The remaining notes are on the crystal's structure and ground state.", "One compound that might be among its lowest competing phases, Bi₁₅Ru₁₆O₅₅ (from the Materials Project, space group Cm, with 172 atoms in its primitive cell), went uncalculated, so the energy above the hull may be too low.", "In its magnetic order, a distortion shifts atoms by up to 0.06 Å, which is averaged out in the structure that is given.", "The ground state's band edges weren't searched for again with spin–orbit coupling, so its gap with that may be too wide.", "Without a U, the gap in r²SCAN of a compound with moments on an open d shell can be several times too narrow."]}, "run_times": {"this_property": ["r²SCAN relaxation in a fixed cell, 7 runs (44 atoms, 72 k-points, spin-polarised): from 81 s (1 step) to 5.0 min (6 steps) on 16 vCPUs (AMD EPYC), summing to 23 min.", "r²SCAN single point with band energies, 3 runs (44 atoms, 72 k-points, bands at 96 k-points, spin-polarised): 3.8 to 4.9 min each on 16 vCPUs (AMD EPYC), summing to 13 min.", "Together these used 9.6 vCPU-hours."]}}